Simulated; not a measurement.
{"formula": "SbAsP2", "space_group": "Cm", "property": "infrared spectrum", "method": {"name": "r²SCAN+rVV10, from the harmonic vibrations at Γ and the Born charges, with the response to a field in r²SCAN", "program": "dft", "known_error": "In our tests of r²SCAN on 200 measured infrared and Raman lines of 41 crystals, half of the frequencies were within 1.6% and nine in ten within 7%, soft ones worst, but no intensity was compared with a measurement."}, "notes": ["By symmetry, the optical modes are 6A′ + 3A″, seen in both Raman and infrared spectra.", "Only a few kinds of bond are examined in naming a mode's motion, so it may also stretch others.", "The lines are at their harmonic, transverse frequencies. Stability away from Γ wasn't calculated. Intensities are areas, averaged over directions and for a mole of the formula as it's written. A relative one has the largest as 100. Brackets give the direction of the field that is absorbed. Only the main shares of the kinetic energy are given.", "The values leave out spin–orbit coupling."], "caution": "Some of these results are doubtful; see the notes after them.", "structure": {"cell": {"a": 11.224, "b": 3.666, "c": 4.533, "beta": 91.51}, "sites": [["Sb", "2a", 0, 0, 0], ["As", "2a", 0.2317, 0, 0.1912], ["P", "2a", 0.5307, 0, 0.6198], ["P", "2a", 0.7229, 0, 0.5332]], "relaxed_in": "r²SCAN+rVV10", "starting_structure": "a calculated one from the Alexandria database"}, "values": {"infrared_active_lines": 9, "strongest_line_cm-1": null}, "ground_state": {"method": "r²SCAN+rVV10", "program": "dft", "energy_above_hull_meV_per_atom": 69, "magnetic_order": "none"}, "notes_on_the_results": {"notes": ["In r²SCAN+rVV10 the gap is only 0.16 eV, under the 0.3 eV that we ask of an infrared spectrum. So the spectrum's numbers are only as calculated, and none but the number of lines counts as a value.", "The second strongest line, at 284 cm⁻¹, is 80% as strong as the strongest, so a small error could make them change places.", "The Born charges, as means over directions and each element's atoms, are 1.48 for Sb, −0.22 for As and −0.63 for P. A line's dipole needn't follow from the mean Born charges, since their principal values run from 0.91 to 1.87 for Sb and from −1.34 to 0.30 for P.", "The remaining notes are on the crystal's structure and ground state.", "In r²SCAN+rVV10, a gap as narrow as this crystal's is often half the real one, or less."]}, "run_times": {"this_property": ["r²SCAN+rVV10 finite-difference Γ-point phonons with their ground state (4 atoms, 400 k-points): 43 s on 16 vCPUs (Intel Xeon).", "r²SCAN DFPT permittivity and Born charges with their ground state (4 atoms, 400 k-points, 3,840-point k-mesh for the density and further k-points of its own for the field's response): 2.8 min on 16 vCPUs (Intel Xeon).", "Together these used 55 vCPU-minutes."]}}